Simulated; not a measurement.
{"formula": "Na3SbS4", "space_group": "I-43m", "property": "Seebeck coefficient against doping and temperature", "of": {"carriers": "electrons"}, "method": {"name": "Boltzmann equation at a constant relaxation time, on r²SCAN's bands with spin–orbit coupling", "program": "The DFT code and BoltzTraP2 26.3.1", "known_error": "In our only tests with gaps over 1 eV in r²SCAN, on three oxides and TiCoSb, whose gaps reach 2.2 eV, it fell short of all 14 measured coefficients, typically by a third."}, "notes": ["BoltzTraP2 interpolated the bands from 39 k-points that symmetry leaves distinct, and misses further points near the edges by about 1 meV.", "Each mass is that of one parabolic band with as many electrons and the same conductivity or Seebeck coefficient.", "While one sign of carrier conducts, the coefficient depends on how the relaxation time changes with energy, and not on its length. The second set of values has scattering in proportion to the density of states, which in doped crystals missed measurements by more, nearly always falling short, and sometimes had the wrong sign.", "Doping only moves the Fermi level in the static crystal's bands, which is crude at 10²¹ per cm³. Phonon drag and polarons are left out, and whether the crystal can be so doped or so heated isn't calculated.", "The remaining notes are on the crystal's structure and ground state.", "The gap in r²SCAN is typically 20 to 30% too narrow, by our tests."], "caution": "Some of these results are doubtful; see the notes after them.", "values": {"net_doping_per_cm3": [1e+18, 1e+19, 1e+20, 1e+21], "seebeck_coefficient_microvolt_per_K": {"300 K": [-503, -309, -146, -77], "600 K": [-643, -446, -260, -118], "900 K": [-714, -516, -321, -142]}, "seebeck_coefficient_with_scattering_by_density_of_states_microvolt_per_K": {"300 K": [-424, -232, -73, 38], "600 K": [-540, -343, -155, -4], "900 K": [-616, -418, -223, -45]}, "conductivity_over_relaxation_time_1e18_per_ohm_m_s": {"300 K": [0.027, 0.27, 2.5, 14], "600 K": [0.018, 0.18, 1.7, 11], "900 K": [0.011, 0.11, 1.1, 8.3]}, "fermi_level_above_the_conduction_band_bottom_eV": {"300 K": [-0.08, -0.02, 0.06, 0.19], "600 K": [-0.25, -0.13, 0.0, 0.15], "900 K": [-0.46, -0.28, -0.09, 0.1]}, "conductivity_mass_in_electron_masses": {"300 K": [1.0, 1.0, 1.1, 2.0], "600 K": [1.5, 1.6, 1.7, 2.5], "900 K": [2.5, 2.5, 2.6, 3.4]}, "seebeck_mass_in_electron_masses": {"300 K": [1.1, 1.1, 1.3, 2.7], "600 K": [1.6, 1.6, 1.7, 2.2], "900 K": [1.8, 1.8, 1.9, 1.9]}, "highest_power_factor_over_relaxation_time_1e10_W_per_m_K2_s": {"300 K": 8.5, "600 K": 16, "900 K": 18}, "doping_at_that_power_factor_per_cm3": {"300 K": 1e+21, "600 K": 6e+20, "900 K": 6e+20}, "seebeck_coefficient_at_that_power_factor_microvolt_per_K": {"300 K": -77, "600 K": -145, "900 K": -182}, "with_a_coefficient_of_at_least_100_microvolt_per_K": {"highest_power_factor_over_relaxation_time_1e10_W_per_m_K2_s": {"300 K": 5.8}, "doping_at_that_power_factor_per_cm3": {"300 K": 3e+20}, "seebeck_coefficient_at_that_power_factor_microvolt_per_K": {"300 K": -101}}, "gap_of_these_bands_eV": 2.42}, "structure": {"cell": {"a": 7.177}, "sites": [["Na", "6b", 0, 0.5, 0.5], ["Sb", "2a", 0, 0, 0], ["S", "8c", 0.1887, 0.1887, 0.1887]], "relaxed_in": "r²SCAN", "starting_structure": "a calculated one from the Materials Project"}, "ground_state": {"method": "r²SCAN", "program": "dft", "energy_above_hull_meV_per_atom": 5, "magnetic_order": "none"}, "notes_on_the_results": {"notes": ["The bands have a gap of 2.42 eV, against a gap of 2.43 eV without spin–orbit coupling.", "Within 0.3 eV of their bottom, the conduction bands have minima at H (one valley) and at Γ (one valley, 0.06 eV higher). Valleys with a barrier of under 15 meV between them count as one.", "The highest power factor is sought among the dopings of 10¹⁷ to 10²¹ per cm³ that give the coefficient the carriers' own sign, and leave the Fermi level within 0.5 eV of the gap. At 300 K it is still rising at one of those limits. At 300 K its coefficient is under 100 μV/K in size, so the carriers' own conduction of heat would leave a poor thermoelectric.", "The remaining notes are on the crystal's structure and ground state.", "The crystal lies 5 meV per atom above another structure of this formula, a measured one (COD 4518779) in space group P-42_1c."]}, "run_times": {"this_property": ["r²SCAN+SOC single point with band energies, 2 runs (8 atoms, 4×4×4 k-mesh): 15 s (bands at 10 k-points) and 19 s (bands at 16 k-points) on 4 vCPUs (Intel Xeon).", "r²SCAN+SOC single point with band energies (8 atoms, 4×4×4 k-mesh, bands at 45 k-points): 11 s on 16 vCPUs (Intel Xeon).", "BoltzTraP2, band interpolation and Boltzmann transport (8 atoms, 12 bands, 39 irreducible k-points): 6 s on 4 vCPUs (AMD EPYC).", "BoltzTraP2, band interpolation and search for valleys (8 atoms, 12 bands, 39 irreducible k-points): 2 s on 4 vCPUs (AMD EPYC).", "Together these used 5.7 vCPU-minutes."]}}